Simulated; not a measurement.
{"formula": "RbBa2(N3)5", "space_group": "P2/c", "property": "Bader charges", "method": {"name": "r²SCAN, with Bader's analysis of the density", "program": "our DFT code", "known_error": "In our tests on over 100 crystals, our DFT code's and VASP's mean charges of an element differed by 0.01 e in the median, and by about 0.3 e at most, in perchlorates, where our DFT code's match a calculation with all the electrons."}, "notes": ["Sites are numbered by element in the order of the structure's list, and are given only where an element's atoms differ by 0.05 e or more.", "A Bader charge is not an oxidation state: in a salt it's usually smaller, and in an alloy it also counts how the atoms share the space.", "Our own script averages the atoms' charges, and gives any maximum of the density on a bond between two like atoms of a non-metal or metalloid to those atoms.", "The remaining notes are on the crystal's structure and ground state.", "r²SCAN makes azides too stable beside N₂. So an azide can seem stable though the real one would release energy by giving off N₂.", "The gap in r²SCAN is typically 20 to 30% too narrow, by our tests."], "structure": {"cell": {"a": 8.705, "b": 5.642, "c": 14.606, "beta": 126.47}, "sites": [["Rb", "2e", 0, 0.0785, 0.25], ["Ba", "4g", 0.3126, 0.4974, 0.0502], ["N", "2a", 0, 0, 0], ["N", "2d", 0.5, 0, 0], ["N", "2f", 0.5, 0.0046, 0.25], ["N", "2f", 0.5, 0.2122, 0.25], ["N", "2f", 0.5, 0.7968, 0.25], ["N", "4g", 0.0889, 0.4937, 0.1365], ["N", "4g", 0.1336, 0.0037, 0.9985], ["N", "4g", 0.1626, 0.4398, 0.7305], ["N", "4g", 0.2353, 0.3751, 0.8239], ["N", "4g", 0.4277, 0.1733, 0.4468]], "relaxed_in": "r²SCAN", "starting_structure": "a measured one from the Crystallography Open Database"}, "values": {"mean_charges_e": {"Rb": 0.89, "Ba": 1.66, "N": -0.28}, "charges_of_unlike_sites_e": {"N1": -0.24, "N2": -0.23, "N3": -0.21, "N4": -0.31, "N5": -0.31, "N6": -0.34, "N7": -0.31, "N8": -0.25, "N9": -0.26, "N10": -0.3}, "mean_basin_volumes_Å3": {"Rb": 26.0, "Ba": 24.6, "N": 14.1}}, "ground_state": {"method": "r²SCAN", "program": "our DFT code", "energy_above_hull_meV_per_atom": 49, "magnetic_order": "none"}, "run_times": {"this_property": ["Our DFT code, r²SCAN single point with Bader charges (36 atoms, 80 k-points): 25 s on 16 vCPUs (AMD EPYC)."]}}